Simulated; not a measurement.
{"formula": "Nd2TiO5", "space_group": "Pnma", "property": "phonon spectrum", "method": {"name": "harmonic phonons by finite displacements in r²SCAN", "program": "Our DFT code for the forces and phonopy 4.13 for the interpolation, with our own scripts for the force constants and sums", "known_error": "In our tests of r²SCAN on insulators without moments, the highest optical frequency at Γ, without any longitudinal shift, was typically 1.3% from the measured one (91 crystals) and the entropy at 298 K 1.2% (62), with nine in ten within about 6 and 4%, but one soft polar mode was 30% too low."}, "notes": ["The force constants are from frozen waves at 8 distinct wavevectors, on a superlattice that is at least 7 Å across.", "The LO–TO splitting is from Born charges and ε∞ found by perturbation theory in our DFT code with r²SCAN.", "The optical frequencies at Γ are without the shift of the longitudinal modes.", "On a superlattice under 10 Å across the displacements may be off by 5% or more, since it has few of the long waves on which they rest.", "The sums over the modes are given whether or not the crystal survives to each temperature, and leave out anharmonicity and thermal expansion.", "The sums also lack the part of the 4f electrons that are held in the core.", "An instability between the calculated wavevectors could be missed, as could a weak one to a uniform strain.", "The Debye temperature is that of a Debye spectrum with the same mean frequency, and can lie far from the usual one, which rests on the sound waves.", "The dispersion's lines are in the reciprocal axes of the conventional cell, and run from Γ up to the wave that doubles the primitive cell. A point with * is interpolated, which is least sure for the lowest branches, and can make a real mode imaginary. At ζ = 0 the longitudinal modes have their shift for that direction. On a superlattice under 10 Å across, a low mode with * can be off by half or more, as one was in our test of HfVGe. Only the lowest and the highest modes are listed, and … stands for the rest.", "Wavevectors q are in the reciprocal axes of the conventional cell.", "Our tests of these vibrations against measurement had no crystal with a partly filled 4f shell in the core.", "The remaining notes are on the crystal's structure and ground state.", "Nd is calculated as trivalent, with its 4f electrons held in the core, so their moment and levels are left out. Its PAW file is pslibrary's, regenerated with an added f projector that was set by agreement with VASP.", "The gap in r²SCAN is usually too narrow, but the 4f levels that are left out, above all Pr's and Tb's, can really lie inside a wide gap, and make the real one narrower still."], "structure": {"cell": {"a": 10.756, "b": 3.841, "c": 11.484}, "sites": [["Nd", "4c", 0.1056, 0.25, 0.2198], ["Nd", "4c", 0.1379, 0.25, 0.556], ["Ti", "4c", 0.1828, 0.25, 0.8757], ["O", "4c", 0.0223, 0.25, 0.841], ["O", "4c", 0.223, 0.25, 0.0355], ["O", "4c", 0.2644, 0.25, 0.3784], ["O", "4c", 0.2667, 0.25, 0.7299], ["O", "4c", 0.4913, 0.25, 0.1039]], "relaxed_in": "r²SCAN", "starting_structure": "a measured one from the Crystallography Open Database"}, "values": {"has_imaginary_modes": false, "highest_frequency_cm-1": 868, "optical_frequencies_at_gamma_cm-1": [64, 72, 79, 83, 85, 88, 90, 97, 103, 105, 109, 110, 110, 111, 114, 131, 137, 140, 142, 147, 151, 155, 158, 159, 167, 186, 188, 193, 208, 216, 227, 229, 230, 237, 242, 248, 254, 261, 270, 275, 276, 279, 282, 292, 294, 306, 312, 312, 322, 325, 329, 331, 334, 345, 350, 350, 363, 368, 374, 377, 391, 393, 423, 424, 441, 442, 442, 448, 448, 452, 454, 456, 473, 489, 493, 496, 522, 544, 545, 549, 551, 551, 552, 605, 651, 657, 678, 690, 702, 787, 809, 827, 846], "highest_longitudinal_frequency_at_gamma_cm-1": 868, "frequencies_at_zone_boundary_cm-1": {"q = (0, 0, 1/2)": [43, 43, 50, 50, 68, 68, 84, 84, 94, 94, 100, 100, 104, 104, 111, 111, 116, 116, 132, 132, 141, 141, 153, 153, 156, 156, 162, 162, 183, 183, 205, 205, 219, 219, 230, 230, 238, 238, 260, 260, 268, 268, 273, 273, 284, 284, 298, 298, 301, 301, 321, 321, 334, 334, 337, 337, 346, 346, 362, 362, 372, 372, 389, 389, 407, 407, 436, 436, 437, 437, 442, 442, 452, 452, 478, 478, 492, 492, 511, 511, 548, 548, 549, 549, 587, 587, 652, 652, 679, 679, 711, 711, 794, 794, 843, 843], "q = (1/2, 0, 1/2)": [46, 46, 63, 63, 63, 63, 77, 77, 91, 91, 104, 104, 111, 111, 112, 112, 117, 117, 129, 129, 147, 147, 148, 148, 154, 154, 158, 158, 184, 184, 200, 200, 224, 224, 228, 228, 248, 248, 252, 252, 273, 273, 279, 279, 284, 284, 292, 292, 301, 301, 321, 321, 326, 326, 334, 334, 346, 346, 362, 362, 369, 369, 400, 400, 420, 420, 431, 431, 436, 436, 437, 437, 458, 458, 475, 475, 486, 486, 511, 511, 548, 548, 549, 549, 590, 590, 643, 643, 670, 670, 688, 688, 810, 810, 854, 854], "q = (1/2, 0, 0)": [46, 46, 52, 52, 69, 69, 81, 81, 87, 87, 90, 90, 98, 98, 118, 118, 118, 118, 134, 134, 146, 146, 148, 148, 159, 159, 162, 162, 180, 180, 201, 201, 224, 224, 234, 234, 247, 247, 254, 254, 270, 270, 271, 271, 283, 283, 305, 305, 308, 308, 324, 324, 328, 328, 331, 331, 347, 347, 356, 356, 369, 369, 386, 386, 423, 423, 435, 435, 444, 444, 448, 448, 455, 455, 473, 473, 491, 491, 509, 509, 544, 544, 550, 550, 552, 552, 652, 652, 665, 665, 693, 693, 810, 810, 860, 860], "q = (0, 1/2, 1/2)": [90, 90, 100, 100, 104, 104, 110, 110, 116, 116, 118, 118, 125, 125, 132, 132, 151, 151, 156, 156, 173, 173, 182, 182, 195, 195, 198, 198, 237, 237, 241, 241, 242, 242, 258, 258, 264, 264, 275, 275, 296, 296, 301, 301, 303, 303, 310, 310, 311, 311, 321, 321, 342, 342, 351, 351, 353, 353, 366, 366, 375, 375, 388, 388, 412, 412, 414, 414, 437, 437, 438, 438, 467, 467, 476, 476, 490, 490, 497, 497, 559, 559, 560, 560, 601, 601, 610, 610, 689, 689, 698, 698, 780, 780, 782, 782], "q = (0, 1/2, 0)": [90, 90, 95, 95, 101, 101, 115, 115, 116, 116, 118, 118, 121, 121, 129, 129, 151, 151, 162, 162, 172, 172, 178, 178, 198, 198, 201, 201, 237, 237, 238, 238, 242, 242, 259, 259, 265, 265, 273, 273, 296, 296, 302, 302, 303, 303, 308, 308, 316, 316, 329, 329, 347, 347, 349, 349, 357, 357, 361, 361, 369, 369, 389, 389, 408, 408, 412, 412, 429, 429, 435, 435, 465, 465, 471, 471, 517, 517, 523, 523, 535, 535, 547, 547, 607, 607, 608, 608, 689, 689, 698, 698, 780, 780, 782, 782], "q = (1/2, 1/2, 0)": [95, 95, 95, 95, 106, 106, 106, 106, 116, 116, 116, 116, 128, 128, 128, 128, 150, 150, 150, 150, 184, 184, 184, 184, 193, 193, 193, 193, 237, 237, 237, 237, 253, 253, 253, 253, 267, 267, 267, 267, 300, 300, 300, 300, 306, 306, 306, 306, 322, 322, 322, 322, 346, 346, 346, 346, 361, 361, 361, 361, 377, 377, 377, 377, 411, 411, 411, 411, 432, 432, 432, 432, 469, 469, 469, 469, 520, 520, 520, 520, 540, 540, 540, 540, 607, 607, 607, 607, 693, 693, 693, 693, 781, 781, 781, 781], "q = (1/2, 1/2, 1/2)": [96, 96, 96, 96, 109, 109, 109, 109, 117, 117, 117, 117, 127, 127, 127, 127, 153, 153, 153, 153, 182, 182, 182, 182, 192, 192, 192, 192, 237, 237, 237, 237, 254, 254, 254, 254, 269, 269, 269, 269, 300, 300, 300, 300, 305, 305, 305, 305, 317, 317, 317, 317, 347, 347, 347, 347, 357, 357, 357, 357, 383, 383, 383, 383, 413, 413, 413, 413, 437, 437, 437, 437, 472, 472, 472, 472, 494, 494, 494, 494, 559, 559, 559, 559, 605, 605, 605, 605, 693, 693, 693, 693, 781, 781, 781, 781]}, "dispersion_cm-1": {"(ζ, 0, 0)": {"ζ = 0": [0, 0, 0, 64, 72, 79, 83, 85, 88, 90, 97, 103, 105, 109, 110, 110, 112, "…", 705, 787, 827, 846, 868], "ζ = 1/4*": [24, 26, 43, 65, 67, 73, 75, 85, 86, 89, 90, 100, 103, 108, 109, "…", 700, 795, 822, 851, 866], "ζ = 1/2": [46, 46, 52, 52, 69, 69, 81, 81, 87, 87, 90, 90, 98, 98, 118, 118, 118, 118, 134, 134, 146, 146, 148, 148, 159, 159, 162, 162, 180, 180, "…", 652, 652, 665, 665, 693, 693, 810, 810, 860, 860]}, "(0, ζ, 0)": {"ζ = 0": [0, 0, 0, 64, 72, 79, 83, 85, 88, 90, 97, 103, 105, 109, 110, 111, 111, "…", 702, 787, 809, 827, 846], "ζ = 1/4*": [70, 70, 78, 87, 89, 90, 97, 100, 100, 106, 112, 113, 118, 124, 127, "…", 695, 783, 788, 797, 806], "ζ = 1/2": [90, 90, 95, 95, 101, 101, 115, 115, 116, 116, 119, 119, 121, 121, 129, 129, 151, 151, 162, 162, 172, 172, 178, 178, 198, 198, 201, 201, 237, 237, "…", 608, 608, 689, 689, 698, 698, 780, 780, 782, 782]}, "(0, 0, ζ)": {"ζ = 0": [0, 0, 0, 64, 72, 79, 83, 85, 88, 91, 97, 103, 105, 109, 110, 110, 111, "…", 714, 787, 809, 827, 853], "ζ = 1/4*": [22, 27, 41, 63, 66, 70, 79, 90, 92, 94, 94, 101, 108, 110, 110, "…", 714, 789, 803, 833, 850], "ζ = 1/2": [43, 43, 50, 50, 68, 68, 84, 84, 94, 94, 100, 100, 104, 104, 111, 111, 116, 116, 132, 132, 141, 141, 153, 153, 156, 156, 162, 162, 183, 183, "…", 652, 652, 679, 679, 711, 711, 794, 794, 843, 843]}}, "density_of_states": {"bin_width_cm-1": 50, "percent_of_modes": [1, 7, 12, 10, 7, 10, 11, 9, 7, 6, 6, 3, 2, 4, 0, 3, 1, 0]}, "mean_frequency_cm-1": 336, "mean_frequency_by_element_cm-1": {"Nd": 141, "Ti": 354, "O": 410}, "debye_temperature_of_the_mean_frequency_K": 645, "widest_gap_cm-1": 66, "branch_groups": [{"branches": 92, "range_cm-1": [0, 714], "kinetic_energy_percent": {"O": 62, "Nd": 26, "Ti": 12}}, {"branches": 4, "range_cm-1": [780, 868], "kinetic_energy_percent": {"O": 82, "Ti": 18}}], "zero_point_energy_meV_per_atom": 62.5, "vibrational_free_energy_meV_per_atom": {"50 K": 62, "100 K": 61, "200 K": 51, "298 K": 33, "600 K": -57, "1000 K": -233}, "vibrational_entropy_J_per_K_mol_atoms": {"50 K": 1.4, "100 K": 5.2, "200 K": 13.5, "298 K": 20.6, "600 K": 35.8, "1000 K": 48.0}, "isochoric_heat_capacity_J_per_K_mol_atoms": {"50 K": 3.1, "100 K": 8.3, "200 K": 15.9, "298 K": 19.6, "600 K": 23.3, "1000 K": 24.3}, "isochoric_specific_heat_at_298_K_J_per_g_K": 0.377, "mean_on_site_force_constant_N_per_m": {"Nd": 211, "Ti": 463, "O": 185}, "rms_displacement_along_one_axis_at_298_K_Å": {"Nd": 0.067, "Ti": 0.064, "O": 0.082}, "rms_displacement_along_one_axis_at_0_K_Å": {"Nd": 0.032, "Ti": 0.038, "O": 0.056}, "rms_displacement_by_axis_at_298_K_Å": {"Nd": {"a": 0.07, "b": 0.061, "c": 0.07}, "Ti": {"a": 0.062, "b": 0.068, "c": 0.063}, "O": {"a": 0.084, "b": 0.074, "c": 0.089}}}, "ground_state": {"method": "r²SCAN", "program": "our DFT code", "energy_above_hull_meV_per_atom": 0, "magnetic_order_without_4f_moments": "none"}, "notes_on_the_results": {"notes": ["The zone's boundary is listed only where a wave doubles the cell. The softest mode there has 69% of its kinetic energy on Nd, 19% on O and 12% on Ti, and moves the atoms mostly along a."]}, "run_times": {"this_property": ["Our DFT code, r²SCAN single point (32 atoms, 32 k-points): 40 s on 4 vCPUs (AMD EPYC).", "Our DFT code, r²SCAN single point, 128 runs: from 18 s (32 atoms, 32 k-points) to 69 s (64 atoms, 16 k-points) on 16 vCPUs, summing to 90 min.", "Our DFT code, r²SCAN DFPT permittivity and Born charges with their ground state (32 atoms, 20 k-points, 80-point k-mesh for the field's response in a reduced basis): 5.1 min on 16 vCPUs (AMD EPYC).", "phonopy, phonon spectrum and thermal properties from given force constants (32 atoms): 13 s on 4 vCPUs (Intel Xeon).", "phonopy, phonon density of states from given force constants (32 atoms): 3 s on 4 vCPUs (Intel Xeon).", "phonopy, phonon dispersion from given force constants (32 atoms): 2 s on 4 vCPUs (Intel Xeon).", "Together these used 25 vCPU-hours."]}}